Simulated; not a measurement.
{"formula": "La5Al5Sn", "space_group": "P-6m2", "property": "relaxed structure and formation energy", "method": {"name": "r²SCAN", "program": "dft", "known_error": "On alloys and other crystals with few anions or none in our tests, it missed measured formation enthalpies by 0.05 eV per atom and volumes by 1.5% on average. Its competing phases and elements may have used one too. Put on one zero, their energies agreed within 0.13 meV per atom in nine of ten, but about one magnetic run in fifty ended in another state."}, "notes": ["A learned potential took the relaxation's first steps, and DFT finished it. No distortion of lower symmetry was looked for, except any that an order of spins or orbitals brings, so the crystal may be unstable against one.", "The values with spin–orbit coupling rest on a further run, with no atom moved. All the others leave it out.", "The hull is built from a list of measured and predicted phases of these elements, in the same method. Most of those were relaxed by a learned potential and then loosely by DFT, which in a few left the potential's cell as it was.", "The states at the Fermi level are averaged over about 0.1 eV.", "A label such as La1 counts that element's sites, in the structure's order.", "The formation energy is relative to double hcp La, fcc Al and grey Sn.", "Our list of phases has no other structure of this formula, so none was compared.", "r²SCAN puts grey tin, the reference for Sn, about 0.1 eV per atom too far below white tin, the metal (against the real difference in Mehl et al., arXiv:2010.07168). So a metal's formation energy can be about 0.1 eV too high for each Sn atom, as our fit to measured intermetallics also finds, with a wide scatter. That changes its energy above the hull only where elemental Sn is a competing phase."], "values": {"formation_energy_eV_per_atom": -0.581, "energy_above_hull_meV_per_atom": 11, "cohesive_energy_eV_per_atom": 4.3, "band_gap_eV": 0.0, "states_at_fermi_level_per_eV_per_atom": 0.74, "unenhanced_sommerfeld_coefficient_mJ_per_K2_per_mol_of_atoms": 1.75, "density_g_per_cm3": 5.41, "volume_Å3_per_atom": 26.48, "magnetic_order": "none", "formation_energy_with_spin_orbit_eV_per_atom": -0.581, "band_gap_with_spin_orbit_eV": 0.0, "states_at_fermi_level_with_spin_orbit_per_eV_per_atom": 0.74, "dimensions_of_bonding": 3, "is_polar": false, "nearest_neighbours_Å": {"Al–Al": 2.73, "La–Al": 3.1, "La–Sn": 3.27}, "neighbours": {"La1": "2 Al at 3.10 Å, 3 Sn at 3.27 Å and 6 La at 3.93 Å", "La2": "9 Al (3 at 3.28 and 6 at 3.39 Å), 1 Sn at 3.38 Å and 4 La (3 at 3.48 and 1 at 3.74 Å)", "La3": "6 Al (3 at 3.40 and 3 at 3.45 Å), 7 La (3 at 3.48, 3 at 3.93 and 1 at 4.36 Å) and 3 Sn at 3.93 Å", "Al1": "3 Al at 2.73 Å and 7 La (1 at 3.10, 3 at 3.28 and 3 at 3.40 Å)", "Al2": "6 Al (4 at 2.73 and 2 at 2.93 Å) and 6 La (4 at 3.39 and 2 at 3.45 Å) [icosahedron]", "Sn": "11 La (3 at 3.27, 2 at 3.38 and 6 at 3.93 Å)"}, "lowest_mixture_of_other_formulas": [{"formula": "LaAl", "space_group": "Cmcm", "share_of_atoms": 0.424, "formation_energy_eV_per_atom": -0.466, "structure_is_from": "the Materials Project"}, {"formula": "LaAl2", "space_group": "Fd-3m", "share_of_atoms": 0.364, "formation_energy_eV_per_atom": -0.541, "structure_is_from": "the Materials Project"}, {"formula": "La4Sn3", "space_group": "I-43d", "share_of_atoms": 0.212, "formation_energy_eV_per_atom": -0.931, "structure_is_by_analogy": true}], "energy_above_that_mixture_meV_per_atom": 11}, "structure": {"cell": {"a": 5.659, "c": 10.504}, "sites": [["La", "1a", 0, 0, 0], ["La", "2h", "1/3", "2/3", 0.3218], ["La", "2i", "2/3", "1/3", 0.2075], ["Al", "2g", 0, 0, 0.2956], ["Al", "3k", 0.8276, 0.1724, 0.5], ["Sn", "1c", "1/3", "2/3", 0]], "relaxed_in": "r²SCAN", "before_relaxation": {"source": "a calculated one from the Alexandria database", "space_group": "P-6m2", "cell": {"a": 5.661, "c": 10.488}, "sites": [["La", "1a", 0, 0, 0], ["La", "2h", "1/3", "2/3", 0.323], ["La", "2i", "2/3", "1/3", 0.2048], ["Al", "2g", 0, 0, 0.2943], ["Al", "3k", 0.8274, 0.1726, 0.5], ["Sn", "1c", "1/3", "2/3", 0]]}}, "notes_on_the_results": {"notes": ["The relaxed crystal is itself among the listed phases, one from Alexandria.", "No lower state came from starting with parallel or opposed spins."]}, "run_times": {"relaxation_and_ground_state": ["The learned potential PET-MAD, first guess at the structure, which DFT may not use (11 atoms): 13 s on 4 vCPUs (Intel Xeon).", "r²SCAN single point, 8 runs (11 atoms): from 16 s (192 k-points, light settings) to 37 s (196 k-points, spin-polarised, light settings) on 4 vCPUs (AMD EPYC), summing to 3.9 min.", "r²SCAN single point, 4 runs (22 atoms, spin-polarised, light settings): from 26 s (98 k-points) to 40 s (96 k-points) on 16 vCPUs (AMD EPYC), summing to 2.2 min.", "r²SCAN relaxation (11 atoms, 196 k-points, 5 steps): 13 s on 16 vCPUs (AMD EPYC).", "r²SCAN single point with band energies (11 atoms, 196 k-points, bands at 90 k-points): 20 s on 16 vCPUs (AMD EPYC).", "r²SCAN single point with density of states (11 atoms, 75 k-points, 600-point k-mesh for the density of states): 29 s on 4 vCPUs (AMD EPYC).", "r²SCAN+SOC single point with density of states (11 atoms, 75 k-points, 600-point k-mesh for the density of states): 40 s on 16 vCPUs (AMD EPYC).", "Together these used 73 vCPU-minutes."]}}